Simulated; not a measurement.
{"formula": "Pd8Ga2B", "space_group": "C2/m", "property": "plasma frequency and Fermi velocity", "method": {"name": "r²SCAN", "program": "The DFT code and BoltzTraP2 26.3.1", "known_error": "In our tests on 28 metals, its plasma frequencies missed the measured ones by 13% in the median and were mostly too high, most of all in the magnets Fe and FeSn, at 1.7 and 2.6 times the measured."}, "notes": ["BoltzTraP2 interpolated the bands from 7774 irreducible k-points. The sums over the Fermi surface are at 300 K, without spin–orbit coupling. The plasma frequency is Drude's, unscreened. All electrons are taken to have one mean free path λ, which isn't calculated. Correlations that make electrons heavier are left out."], "values": {"plasma_frequency_eV": 4.54, "rms_fermi_velocity_1e5_m_per_s": 5.6, "resistivity_times_mean_free_path_1e-16_ohm_m2": 14.0, "lowest_plasma_frequency_eV": 4.33, "highest_plasma_frequency_eV": 4.8, "resistivity_times_mean_free_path_along_best_axis_1e-16_ohm_m2": 12.7, "resistivity_times_mean_free_path_along_worst_axis_1e-16_ohm_m2": 15.4}, "structure": {"cell": {"a": 14.236, "b": 4.331, "c": 5.44, "beta": 111.51}, "sites": [["Pd", "4i", 0.0958, 0, 0.3982], ["Pd", "4i", 0.1418, 0, 0.9413], ["Pd", "4i", 0.2947, 0, 0.7188], ["Pd", "4i", 0.4841, 0, 0.2281], ["Ga", "4i", 0.3219, 0, 0.2935], ["B", "2a", 0, 0, 0]], "relaxed_in": "r²SCAN", "starting_structure": "a calculated one from the Alexandria database"}, "ground_state": {"method": "r²SCAN", "program": "dft", "energy_above_hull_meV_per_atom": 88, "magnetic_order": "none"}, "notes_on_the_results": {"notes": ["The plasma frequency is 4.80 eV normal to the bc plane, 4.48 along b and 4.33 along c, with a root mean square of 4.54. On their own k-mesh, these sums have 0.36 states per eV and atom at the Fermi level.", "The resistivity times λ is 12.7 × 10⁻¹⁶ Ω m² normal to the bc plane, 14.4 along b and 15.4 along c, with a harmonic mean of 14.0."]}, "run_times": {"this_property": ["r²SCAN single point with band energies, 19 runs (11 atoms, 315 k-points): from 10 s (bands at 504 k-points) to 53 s (bands at 971 k-points) on 16 vCPUs, summing to 8.9 min.", "BoltzTraP2, band interpolation and Boltzmann transport, 4 runs (11 atoms, 7 bands): from 5 s (137 irreducible k-points) to 42 s (2,684 irreducible k-points) on 4 vCPUs (AMD EPYC), summing to 62 s.", "BoltzTraP2, band interpolation and Boltzmann transport (11 atoms, 7 bands, 7,774 irreducible k-points): 2.7 min on 32 vCPUs (AMD EPYC).", "Together these used 3.9 vCPU-hours."]}}